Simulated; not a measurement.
{"formula": "KMgBO3", "space_group": "P2_13", "property": "electronic permittivity and Born charges", "method": {"name": "HSE06 perturbation theory, with the ions held, on the structure from r²SCAN", "program": "dft", "known_error": "In our tests of HSE06 on 19 crystals without moments, the electronic permittivity was typically 2% from the measured one, and at worst 35% too low."}, "notes": ["The indices and the reflectance, at normal incidence, hold well below the gap and above the vibrations, and the polarisability is by Clausius and Mossotti's relation.", "Tensors have x along a and y in the plane of a and b, and a Born tensor is that of the atom at its site's listed position, with a row for each direction of the field.", "The structure's stability wasn't tested in HSE06.", "The remaining notes are on the crystal's structure and ground state.", "The gap in r²SCAN is typically 20 to 30% too narrow, by our tests."], "structure": {"cell": {"a": 6.813}, "sites": [["K", "4a", 0.1152, 0.1152, 0.1152], ["Mg", "4a", 0.3939, 0.3939, 0.3939], ["B", "4a", 0.8444, 0.8444, 0.8444], ["O", "12b", 0.0047, 0.3345, 0.7891]], "relaxed_in": "r²SCAN", "starting_structure": "a measured one from the Crystallography Open Database"}, "values": {"electronic_permittivity": 2.33, "refractive_index": 1.53, "principal_refractive_indices": [1.525, 1.525, 1.525], "birefringence": 0.0, "reflectance_below_the_gap": 0.043, "electronic_polarisability_Å3_per_formula_unit": 5.79, "electronic_permittivity_tensor": [[2.33, 0, 0], [0, 2.33, 0], [0, 0, 2.33]], "born_charges_e": [{"site": "K", "mean": 1.21, "tensor": [[1.21, 0.09, 0.03], [0.03, 1.21, 0.09], [0.09, 0.03, 1.21]]}, {"site": "Mg", "mean": 1.91, "tensor": [[1.91, -0.18, -0.22], [-0.22, 1.91, -0.18], [-0.18, -0.22, 1.91]]}, {"site": "B", "mean": 1.64, "tensor": [[1.64, -0.64, -0.64], [-0.64, 1.64, -0.64], [-0.64, -0.64, 1.64]]}, {"site": "O", "mean": -1.59, "tensor": [[-1.69, -0.22, 0.4], [-0.24, -1.45, -0.19], [0.43, -0.14, -1.62]]}]}, "ground_state": {"method": "r²SCAN", "program": "dft", "energy_above_hull_meV_per_atom": 1, "magnetic_order": "none"}, "run_times": {"this_property": ["HSE06 single point (24 atoms, 3×3×3 k-mesh): 20 s on 16 vCPUs (AMD EPYC).", "HSE06 DFPT permittivity and Born charges with their ground state (24 atoms, 3×3×3 k-mesh, further k-points of its own for the field's response): 50 s on 32 vCPUs (AMD EPYC).", "Together these used 32 vCPU-minutes."]}}